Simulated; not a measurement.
{"series": "IrH(PF3)4*, on the clean faces of conductors", "what_changes": "the face", "about": "These values are gathered from the members' own records, and the series may have further members that aren't given here. A pair of members is compared in the methods that have both. The methods disagree on it if two put it in opposite orders, each by more than any stated margin, and it's otherwise too close to tell if one is within that margin. Signs are counted likewise. A percentage is null where the mean size is within the margin. Agreement between methods doesn't show that they're right.", "quantities": [{"quantity": "the energy of IrH(PF3)4(g) → IrH(PF3)4*, in eV", "methods_and_checks": ["Plane-wave PAW DFT. rev-vdW-DF2 made the structures and vibrations, from starts that learned potentials proposed, and r²SCAN+rVV10, optB88-vdW and RPBE are single points on those structures. optB88-vdW is close kin to rev-vdW-DF2, so their agreement shows little, and RPBE has no dispersion, so it binds large fragments too weakly. A star marks what is adsorbed. Each fragment is alone in its cell on a clean face, where a film that grows is crowded and rough. Energies are electronic, with no zero-point energy unless they say so. Against 9 binding energies of H, O and small molecules on Ru, Rh and Ir, derived from measurements, the mean absolute error was 0.33 eV (29% of the mean size) in rev-vdW-DF2, 0.49 (43%) in r²SCAN+rVV10, 0.33 (29%) in optB88-vdW and 0.29 (25%) in RPBE. In rev-vdW-DF2, all of them were too strong. RPBE's error is mostly that of NH₃ and two alkanes, which it binds too weakly or not at all. In rev-vdW-DF2, 7 differences between them of over 0.2 eV (0.61 on average) were 25% off, and 100% had the right sign. So rev-vdW-DF2 missed our pass mark (0.2 eV and 25%, with differences under 50% off and 85% right in sign). Trends between faces are barely tested. No measured case had a halogen, a precursor or a large ligand, or was on Mo or a compound. In all 26 whole reactions that were checked against tabulated enthalpies (of metal halides, carbonyls and RuO₄), all four methods put the way from the gaseous precursor to the film too far uphill, by a mean 1.6 to 1.9 eV a molecule (47% to 57% of the mean size). Their spread doesn't show this error, and how it's shared among the steps is unknown."], "members": [{"member": "Ir(111)", "note": "In DFT 2 of its 4 starts didn't stay whole, and the lowest of those became Ir(PF3)3* + PF3* + H*, so this minimum may be a high and short-lived one, whose energy is no guide to how strongly the face binds it.", "rev-vdW-DF2": -0.65, "r²SCAN+rVV10": -0.96, "optB88-vdW": -0.89, "RPBE": 0.45}, {"member": "IrAl(110)", "rev-vdW-DF2": -0.58, "r²SCAN+rVV10": -0.71, "optB88-vdW": -0.78, "RPBE": 0.3}, {"member": "IrSi(011)", "rev-vdW-DF2": -0.95, "r²SCAN+rVV10": -1.25, "optB88-vdW": -1.18, "RPBE": 0.7}], "agreement": {"margin": 0.05, "all methods but RPBE": {"on_each_member's_sign": {"agree": 3, "disagree": 0}, "on_each_pair's_order": {"agree": 3, "disagree": 0}}, "all methods": {"on_each_member's_sign": {"agree": 0, "disagree": 3}, "on_each_pair's_order": {"agree": 0, "disagree": 3}}, "r²SCAN+rVV10 against rev-vdW-DF2": {"on_each_member's_sign": {"agree": 3, "disagree": 0}, "on_each_pair's_order": {"agree": 3, "disagree": 0}, "mean_difference": -0.247, "mean_absolute_difference_as_percent_of_the_mean_size": 33.9, "mean_absolute_difference_in_changes_between_members_as_percent_of_their_mean_size": 48.6}, "optB88-vdW against rev-vdW-DF2": {"on_each_member's_sign": {"agree": 3, "disagree": 0}, "on_each_pair's_order": {"agree": 3, "disagree": 0}, "mean_difference": -0.223, "mean_absolute_difference_as_percent_of_the_mean_size": 30.7, "mean_absolute_difference_in_changes_between_members_as_percent_of_their_mean_size": 10.8}, "RPBE against rev-vdW-DF2": {"on_each_member's_sign": {"agree": 0, "disagree": 3}, "on_each_pair's_order": {"agree": 0, "disagree": 3}, "mean_difference": 1.21, "mean_absolute_difference_as_percent_of_the_mean_size": 166.5, "mean_absolute_difference_in_changes_between_members_as_percent_of_their_mean_size": 208.1}}}]}